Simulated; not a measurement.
{"subject": "SnO₂ with Ti on 2.08% of the Sn sites (5.7×10²⁰ cm⁻³)", "series": ["Dopants on 2.08% of the Sn sites of SnO₂ (5.7×10²⁰ cm⁻³)", "Ti on Sn in SnO₂"], "host": {"name": "SnO₂", "space_group": "P4_2/mnm", "conventional_vectors_ang": {"a": [4.759, 0.0, 0.0], "b": [0.0, 4.759, 0.0], "c": [0.0, 0.0, 3.201]}, "about": "Its lattice was relaxed beforehand in our DFT code, with r²SCAN.", "conduction_edge_at": "Γ", "valence_edge_at": "Γ"}, "cell": {"about": "One neutral dopant in a periodic cell with the undoped lattice, so the dopants form an ordered array, all of them substitutional, with no pairs, clusters or compensating defects. It doesn't show whether so much can be dissolved, or how much of it would be active in a real sample. In particular, one neutral dopant can't form a negative DX centre by taking another's electron.", "formula": "Sn47O96Ti", "nearest_dopants_apart_ang": 13.5, "vectors_ang": [[-9.519, 9.519, 0.0], [-9.519, -9.519, 0.0], [9.519, 0.0, 9.603]]}, "structure": {"method": "r²SCAN in VASP 6.6.1 (our patched build), on a k-mesh of 3×3×3, through Γ, with our own optimiser. PBEsol first relaxed 6 starts with no symmetry in a cell of 72 atoms: the dopant on its site, with its neighbours moved out or in, with a bond broken in either of two ways, and shaken. r²SCAN then relaxed the lowest few there, each with the symmetry that it nearly had, and the best once more with no symmetry and a bond stretched. The lowest, and up to three others that might be lower at this concentration, were then relaxed in this cell. A form with less symmetry is taken only if it's lower by about 0.03 eV. In r²SCAN, a dopant whose valence differs from the replaced atom's began with a moment, and unless one is given lost it, or was lower without it. A hybrid's own relaxation, which wasn't run, might trap a carrier that this leaves free.", "site": "Sn site, beside 6 O", "point_group": "mmm", "keeps_the_site's_symmetry": true, "dopant's_move_ang": 0.0, "bonds_ang": ["O 1.983", "O 1.983", "O 1.983", "O 1.983", "O 2.001", "O 2.001"], "the_replaced_atom's_bonds_ang": ["O 2.058", "O 2.058", "O 2.067", "O 2.067", "O 2.067", "O 2.067"], "atoms_near_the_dopant_ang": ["Ti 0.000 0.000 0.000", "O -0.903 0.903 -1.517", "O -0.903 0.903 1.517", "O 0.903 -0.903 -1.517", "O 0.903 -0.903 1.517", "O 1.415 1.415 0.000", "O -1.415 -1.415 0.000", "Sn 0.000 0.000 3.164", "Sn 0.000 0.000 -3.164", "O -3.323 1.468 0.000", "O -1.468 3.323 0.000", "O 1.468 -3.323 0.000", "O 3.323 -1.468 0.000", "Sn 2.365 2.365 1.587", "Sn -2.365 -2.365 1.587", "Sn -2.365 -2.365 -1.587", "Sn 2.365 2.365 -1.587", "Sn -2.370 2.370 -1.591", "Sn -2.370 2.370 1.591", "Sn 2.370 -2.370 -1.591", "Sn 2.370 -2.370 1.591", "O 1.449 1.449 3.191", "O -1.449 -1.449 3.191", "O -1.449 -1.449 -3.191", "O 1.449 1.449 -3.191"]}, "lattice_strain": {"method": "r²SCAN in VASP 6.6.1 (our patched build): the doped cell's stress, less the undoped cell's and corrected for the plane waves' cutoff and the forces left on its atoms, over the host's stiffness. This is the strain that would free the cell, to first order, averaged over the dopant's orientations. It includes the free carriers' own effect. The bands below are at the undoped lattice, and the gap's further change is the undoped host's under this strain, in r²SCAN.", "known_error": "Against measured lattices, for 17 dopants in Si, Ge, diamond, GaAs, GaSb and two oxides, the median error in the strain over the dopants' density was 0.25 Å³, or 9%, with every sign right, which passed our check. In those oxides, Nb's in SrTiO₃ was 1% too large, and Sn's in In₂O₃ 37% too small. It has no layered host.", "mean_linear_strain_percent": -0.093, "by_axis_percent": {"across c": -0.069, "along c": -0.141}, "linear_strain_over_the_dopants'_density_ang3": -1.61, "gap's_further_change_eV": 0.034}, "bands": {"method": "Each method is a self-consistent run in VASP 6.6.1 (our patched build) on the structure above, with a Gaussian smearing of 0.08 eV and no spin–orbit coupling. Our own script unfolds its orbitals by projecting them on the host's Bloch states. A doped cell's band edge is where most of the weight of the host's edge state has gone, so the dopant's own states may lie in the gap beyond it. Where the dopant splits degenerate states, an edge or valley is the mean of those that fold onto one k-point of the cell. Changes are from the same cell with no dopant, and an edge's own shift is against the mean potential at the cores of the host's atoms beyond the dopant's neighbours. A share on an atom is that of the weight within all the atoms' spheres. Carriers count as free where over half of their orbital (or 35%, if that gives a whole number of them) lies on the host's few states nearest the edge, or nearly all on its nearest dozen, and the edge itself holds some. Two filled orbitals that share one such state evenly count as one. The plane waves reach 430 eV, with the PAW files O_GW, Sn_d and Ti_sv. The array folds host states near the conduction edge onto each other, and the dopant's self-consistent potential mixes them. The scattering potential is the root-mean-square matrix element between those that first become nearly level, about 1.07 eV from the edge and 0.57 Å⁻¹ apart, times the cell's volume. Where a second band is nearly level at the same wavevector, the mean includes the element with it too, which may be zero by symmetry. In the Born approximation the rate of scattering between them goes as its square. It isn't a mobility, and says nothing of scattering between other states. It's left out where the dopant mixes them strongly with further levels. Levels are from the doped cell's valence edge, and their ranges are over the k-points that were run. The dopant's own are the states with over a quarter of their weight on it, within the energies that were looked at.", "known_error": "For 11 isovalent dopants in tetrahedral hosts and In₂O₃, HSE06's change of gap, with the lattice free, always had the measured sign, and a median error of 0.02 eV, or 18% (15 to 34% in the meta-GGAs). It missed our check on the differences between one host's dopants. In our tests on F in ZnO and Al in Si, a cutoff of 620 eV with finer grids moved the meta-GGAs' change of gap, Fermi level and mass by at most 1%. For Al in 54 atoms of Si, a finer k-mesh moved HSE06's by 3%, 1% and under 1%. The array's shape matters. For 147 dopants in two shapes of cell, scaled to one concentration, r²SCAN's change of gap differed by a median of 0.012 eV (28% of it), and for one in ten by over 0.04 eV, or more than its own size.", "r²SCAN, a meta-GGA": {"k_mesh": "3×3×3, through Γ", "spin": "It was run without spin.", "outcome": "It gives no free carriers.", "undoped_gap_eV": 1.787, "gap_change_eV": 0.053, "conduction_edge": {"shift_eV": 0.07, "weight_kept_percent": 97, "on_the_dopant_percent": 0.4}, "valence_edge": {"shift_eV": 0.017, "weight_kept_percent": 99, "on_the_dopant_percent": 0.0}, "gap_between_the_cell's_filled_and_empty_bands_at_the_k_points_run_eV": 1.84, "conduction_band_at_the_level_that_one_electron_for_each_dopant_would_reach": {"slope_over_the_undoped_band's": 0.97, "with_only_the_seven_nearest_put_down_to_the_array": 0.97, "with_the_array's_own_slowing": 0.95, "weight_kept_percent": 96, "on_the_dopant_percent": 0.9, "mostly_in_its_shell": "d", "on_the_replaced_atom_when_undoped_percent": 1.1}, "dopant's_own_levels": [{"shell": "d", "lies": "in the conduction band", "mean_eV": 2.93, "range_eV": [2.86, 3.04], "filled_percent": 0, "on_the_dopant_percent": 79}, {"shell": "d", "lies": "in the conduction band", "mean_eV": 3.48, "range_eV": [3.34, 3.54], "filled_percent": 0, "on_the_dopant_percent": 78}, {"shell": "d", "lies": "in the conduction band", "mean_eV": 5.33, "range_eV": [4.84, 5.6], "filled_percent": 0, "on_the_dopant_percent": 33}], "energies_looked_at_eV": [-1.2, 5.3]}, "TASK, a meta-GGA made for band gaps": {"k_mesh": "3×3×3, through Γ", "spin": "It was run without spin.", "outcome": "It gives no free carriers.", "undoped_gap_eV": 2.654, "gap_change_eV": 0.052, "conduction_edge": {"shift_eV": 0.07, "weight_kept_percent": 98, "on_the_dopant_percent": 0.3}, "valence_edge": {"shift_eV": 0.018, "weight_kept_percent": 99, "on_the_dopant_percent": 0.0}, "gap_between_the_cell's_filled_and_empty_bands_at_the_k_points_run_eV": 2.706, "conduction_band_at_the_level_that_one_electron_for_each_dopant_would_reach": {"slope_over_the_undoped_band's": 0.93, "with_only_the_seven_nearest_put_down_to_the_array": 0.93, "with_the_array's_own_slowing": 0.91, "weight_kept_percent": 78, "on_the_dopant_percent": 10.0, "mostly_in_its_shell": "d", "on_the_replaced_atom_when_undoped_percent": 1.2}, "scattering_potential_for_electrons_eV_ang3": 59.0, "dopant's_own_levels": [{"shell": "d", "lies": "in the conduction band", "mean_eV": 3.41, "range_eV": [3.37, 3.41], "filled_percent": 0, "on_the_dopant_percent": 82}, {"shell": "d", "lies": "in the conduction band", "mean_eV": 3.86, "range_eV": [3.78, 3.9], "filled_percent": 0, "on_the_dopant_percent": 79}, {"shell": "d", "lies": "in the conduction band", "mean_eV": 5.58, "range_eV": [5.34, 5.86], "filled_percent": 0, "on_the_dopant_percent": 39}], "energies_looked_at_eV": [-1.2, 6.2]}, "LAK, a meta-GGA made for gaps and bonding": {"k_mesh": "3×3×3, through Γ", "spin": "It was run without spin.", "outcome": "It gives no free carriers.", "undoped_gap_eV": 2.185, "gap_change_eV": 0.047, "conduction_edge": {"shift_eV": 0.065, "weight_kept_percent": 98, "on_the_dopant_percent": 0.4}, "valence_edge": {"shift_eV": 0.018, "weight_kept_percent": 99, "on_the_dopant_percent": 0.0}, "gap_between_the_cell's_filled_and_empty_bands_at_the_k_points_run_eV": 2.232, "scattering_potential_for_electrons_eV_ang3": 68.0, "dopant's_own_levels": [{"shell": "d", "lies": "in the conduction band", "mean_eV": 3.12, "range_eV": [3.09, 3.13], "filled_percent": 0, "on_the_dopant_percent": 83}, {"shell": "d", "lies": "in the conduction band", "mean_eV": 3.65, "range_eV": [3.57, 3.75], "filled_percent": 0, "on_the_dopant_percent": 73}, {"shell": "d", "lies": "in the conduction band", "mean_eV": 5.51, "range_eV": [5.14, 5.73], "filled_percent": 0, "on_the_dopant_percent": 35}], "energies_looked_at_eV": [-1.2, 5.7]}, "no_result": {"HSE06": "It wasn't run in this cell."}, "agreement": "The methods agree on the number of free carriers. At the undoped lattice the gap widens in r²SCAN, TASK and LAK."}, "run_times": ["PBEsol relaxation of a doped cell in VASP, 6 runs (72 atoms): 306 to 1,135 s each on 8 vCPUs (AMD EPYC, Intel Xeon).", "r²SCAN relaxation of a doped cell in VASP, 5 runs (72 to 144 atoms): 1,843 to 7,877 s each on 32 vCPUs (AMD EPYC).", "r²SCAN bands of the doped cell in VASP (144 atoms): 1,787 s on 32 vCPUs (AMD EPYC).", "r²SCAN bands of the undoped cell in VASP (144 atoms): 1,412 s on 32 vCPUs (AMD EPYC).", "TASK bands of the doped cell in VASP (144 atoms): 5,399 s on 32 vCPUs (AMD EPYC).", "TASK bands of the undoped cell in VASP (144 atoms): 2,735 s on 32 vCPUs (Intel Xeon).", "LAK bands of the doped cell in VASP (144 atoms): 2,622 s on 32 vCPUs (AMD EPYC).", "LAK bands of the undoped cell in VASP (144 atoms): 1,776 s on 32 vCPUs (Intel Xeon).", "r²SCAN stress of the doped cell in VASP (144 atoms): 4,043 s on 32 vCPUs (AMD EPYC).", "r²SCAN stress of the undoped cell in VASP (144 atoms): 2,495 s on 32 vCPUs (Intel Xeon)."]}